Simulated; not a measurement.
{"formula": "Cu2ZnGeS4", "space_group": "Pmn2_1", "property": "point defect", "of": {"defect": "Cr on Zn's site"}, "method": {"name": "DD-RSH-CAM supercell at one k-point, with the atoms held where r²SCAN left them after a search in PBEsol, and corrected for its size", "program": "Our DFT code for the hybrid's energies, with VASP 6.6.1 for the search and the defect's orbitals, our DFT code for the band gap and the permittivities, and pydefect 0.10.1 for the correction", "known_error": "Only four levels of V to Ni in semiconductors were checked, which were 0.5 eV from measured ones on average and up to 1.2. Those checks against measurement, and any on this hybrid's levels in the notes, took its energies from VASP, and weren't repeated with our DFT code's, which are used here."}, "notes": ["Charges from +4 to −4 were calculated, in a supercell of 64 atoms whose images lie 11.6 Å apart. There, at one mean-value k-point, away from Γ, VASP relaxed 50 defect structures with PBEsol, and then, with r²SCAN, the best at each charge that the defect held. A relaxation stops, often at its first step in the second functional, once it is predicted to gain under 4 meV more in the first or 8 meV in the second, and that gain is counted. One that runs out of steps may have up to 50 meV left. The size correction (after Kumagai and Oba) uses a static permittivity of 9.3 to 10.2 by axis.", "Where Cr has a partly filled d or f shell, its levels are less sure, since its structures and spins are r²SCAN's, and a hybrid too can misplace such a shell.", "Only the nearest neighbours are listed, so longer bonds may be left out.", "The remaining notes are on the crystal's structure and ground state.", "A real form can lie above another if it is made at high pressure or temperature. DFT can also misrank two forms, as r²SCAN puts rutile above anatase, and hcp Co above bcc.", "r²SCAN puts Cu's and Ag's filled d levels too high, so such a compound's gap is typically 0.6 to 1.1 eV too narrow, and can close."], "caution": "Some of these results are doubtful; see the notes after them.", "values": {"host_band_gap_eV": 2.32, "stable_charges": [0, -1], "transition_levels": [{"charges": "0/-1", "above_valence_band_eV": 2.21, "below_conduction_band_eV": 0.1}]}, "structure": {"cell": {"a": 7.414, "b": 6.482, "c": 6.17}, "sites": [["Cu", "4b", 0.2492, 0.17, 0], ["Zn", "2a", 0, 0.3437, 0.4924], ["Ge", "2a", 0, 0.6672, 0.9924], ["S", "2a", 0, 0.341, 0.8723], ["S", "2a", 0, 0.678, 0.3571], ["S", "4b", 0.2441, 0.8379, 0.8686]], "relaxed_in": "r²SCAN", "starting_structure": "a calculated one from the Materials Project"}, "ground_state": {"method": "r²SCAN", "program": "our DFT code", "energy_above_hull_meV_per_atom": 6, "magnetic_order": "none"}, "notes_on_the_results": {"notes": ["VASP then ran DD-RSH-CAM on four of the defect's structures and on the perfect cell, with the atoms held. Those are the states that were stable in r²SCAN or might become so, and the hybrid hasn't tested any other charge. The valence-band top is the perfect cell's highest level, moved by r²SCAN's step from its k-point to the true top, and the gap of 2.3 eV is DD-RSH-CAM's by our DFT code. DD-RSH-CAM's share of exact exchange falls from 100% at short range to 13% at long range, which is the inverse of the crystal's electronic permittivity, and is half way between at 0.4 Å. In our tests DD-RSH-CAM gives Cu₂O its measured gap, but makes those of CuCl, CuBr and CuI 0.5 to 0.8 eV too wide. Our DFT code then ran each of VASP's DD-RSH-CAM supercells again, with its own PAW files, starting from VASP's spins, and sought no other spin. The hybrid's energies and forces, the potentials for its size corrections and the perfect cell's levels are all our DFT code's. VASP's runs give only the shapes and heights of the defect's orbitals, which decide whether a state counts, and the atoms' shares of the spin.", "As the Fermi level rises through the gap, the defect's charge goes from 0 to −1. (0/−1) lies 2.21 eV above the valence-band top and 0.10 eV below the conduction-band bottom. No positive state was found to be stable in the gap (though the crossing (+1/0) lies only 0.01 eV inside the valence band).", "Counting from the valence-band top, the study from r²SCAN's energies, in HSE06's gap of 1.8 eV, has (+1/0) at 0.61 eV; (0/−1) at 1.42 eV. That puts (+1/0) 1.16 eV and (0/−1) 0.35 eV below HSE06's conduction-band bottom.", "At a charge of 0, with four unpaired electrons and 95% of the atoms' spin on one Cr, it has 4 S at 2.35 to 2.43 Å, where Zn had 4 S at 2.32 to 2.36 Å. At a charge of −1, with five unpaired electrons and 92% of the atoms' spin on one Cr, it has 4 S at 2.39 to 2.43 Å, where Zn had 4 S at 2.32 to 2.36 Å.", "In DD-RSH-CAM some of the charge is in a band at a charge of +2, so that state is left out.", "The level (0/−1) lies so near the conduction-band bottom that the charge −1 may not be stable.", "The remaining notes are on the crystal's structure and ground state.", "The crystal lies 6 meV per atom above another structure of this formula, one from our own calculations in space group I-4."]}, "run_times": {"this_property": ["Our DFT code, r²SCAN DFPT permittivity and Born charges with their ground state (16 atoms, 96 k-points, 294-point k-mesh for the density and further k-points of its own for the field's response): 2.2 min on 16 vCPUs (AMD EPYC).", "Our DFT code, RPA@r²SCAN dielectric matrix at one q-point with its ground state (16 atoms, 2 k-points, 1,237 empty bands, 150 eV screening cutoff): 55 s on 16 vCPUs (AMD EPYC).", "Our DFT code, DD-RSH-CAM single point (16 atoms, 54 k-points): 3.2 min on 16 vCPUs (AMD EPYC).", "Our DFT code, DD-RSH-CAM's screened stand-in single point with band energies (16 atoms, 54 k-points, bands at 1 k-point): 2.9 min on 16 vCPUs (AMD EPYC).", "Our DFT code, r²SCAN single point (16 atoms, 36 k-points): 16 s on 4 vCPUs (AMD EPYC).", "Our DFT code, HSE06 single point with band energies (16 atoms, 54 k-points, bands at 1 k-point): 2.0 min on 16 vCPUs (AMD EPYC).", "Our DFT code, r²SCAN single point with band energies (16 atoms, 64 k-points, bands at 4 k-points): 22 s on 4 vCPUs (AMD EPYC).", "Our DFT code, r²SCAN DFPT Γ-point phonons, permittivity and Born charges with their ground state (16 atoms, 96 k-points, 294-point k-mesh for the density and further k-points of its own for the field's response): 3.4 min on 16 vCPUs (AMD EPYC).", "pydefect, finite-size charge corrections, 57 runs: 2 to 3 s each on 4 vCPUs, summing to 2.0 min.", "Our DFT code, DD-RSH-CAM single point of a supercell, 5 runs (64 atoms, 1 k-point): from 7.3 min to 19 min (spin-polarised) on 4 vCPUs (Intel Xeon), summing to 52 min.", "Its runs, timed or not, include those on the perfect crystal, and the semilocal search for the defect's structures."]}}